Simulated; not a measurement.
{"formula": "BaCaTi2N4", "space_group": "P4mm", "property": "infrared spectrum", "method": {"name": "r²SCAN, from the harmonic vibrations at Γ and the Born charges", "program": "dft", "known_error": "In our tests of r²SCAN on 200 measured infrared and Raman lines of 41 crystals, half of the frequencies were within 1.6% and nine in ten within 7%, soft ones worst, but no intensity was compared with a measurement."}, "notes": ["By symmetry, the optical modes are B1, seen in Raman spectra alone; and 6A1 + 7E, seen in both Raman and infrared spectra.", "Only a few kinds of bond are examined in naming a mode's motion, so it may also stretch others.", "The lines are at their harmonic, transverse frequencies. Stability away from Γ wasn't calculated. Intensities are areas, averaged over directions and for a mole of the formula as it's written. A relative one has the largest as 100, and is null where symmetry forbids the line. Brackets give the direction of the field that is absorbed. Only the main shares of the kinetic energy are given."], "caution": "Some of these results are doubtful; see the notes after them.", "values": {"infrared_active_lines": 13, "strongest_line_cm-1": 411, "its_intensity_km_per_mol": 10075, "total_intensity_km_per_mol": 15353, "highest_polar_longitudinal_frequency_cm-1": 862, "lines": [{"frequency_cm-1": 65, "symmetry": "E (⊥ c)", "relative_intensity": 8, "raman_active": true, "kinetic_energy": "Ca 58%, N 29%"}, {"frequency_cm-1": 116, "symmetry": "E (⊥ c)", "relative_intensity": 0, "raman_active": true, "kinetic_energy": "Ba 52%, Ca 23%, Ti 16%"}, {"frequency_cm-1": 134, "symmetry": "A1 (∥ c)", "relative_intensity": 7, "raman_active": true, "kinetic_energy": "Ca 36%, N 28%, Ti 21%"}, {"frequency_cm-1": 169, "symmetry": "A1 (∥ c)", "relative_intensity": 0, "raman_active": true, "kinetic_energy": "Ca 49%, Ba 43%"}, {"frequency_cm-1": 204, "symmetry": "E (⊥ c)", "relative_intensity": 0, "raman_active": true, "kinetic_energy": "N 65%, Ti 28%"}, {"frequency_cm-1": 300, "symmetry": "E (⊥ c)", "relative_intensity": 1, "raman_active": true, "kinetic_energy": "N 57%, Ti 41%"}, {"frequency_cm-1": 311, "symmetry": "A1 (∥ c)", "relative_intensity": 0, "raman_active": true, "kinetic_energy": "Ti 78%, N 21%"}, {"frequency_cm-1": 314, "symmetry": "B1", "relative_intensity": null, "raman_active": true, "kinetic_energy": "N 100%"}, {"frequency_cm-1": 365, "symmetry": "E (⊥ c)", "relative_intensity": 0, "raman_active": true, "kinetic_energy": "N 57%, Ti 42%"}, {"frequency_cm-1": 411, "symmetry": "E (⊥ c)", "relative_intensity": 100, "raman_active": true, "kinetic_energy": "N 67%, Ti 33%", "motion": "stretches Ti–N"}, {"frequency_cm-1": 542, "symmetry": "A1 (∥ c)", "relative_intensity": 1, "raman_active": true, "kinetic_energy": "N 76%, Ti 23%"}, {"frequency_cm-1": 634, "symmetry": "E (⊥ c)", "relative_intensity": 0, "raman_active": true, "kinetic_energy": "N 99%", "motion": "stretches Ti–N"}, {"frequency_cm-1": 689, "symmetry": "A1 (∥ c)", "relative_intensity": 30, "raman_active": true, "kinetic_energy": "N 75%, Ti 24%", "motion": "stretches Ti–N"}, {"frequency_cm-1": 816, "symmetry": "A1 (∥ c)", "relative_intensity": 3, "raman_active": true, "kinetic_energy": "N 80%, Ti 20%", "motion": "stretches Ti–N"}]}, "structure": {"cell": {"a": 3.898, "c": 7.773}, "sites": [["Ba", "1a", 0, 0, 0], ["Ca", "1b", 0.5, 0.5, 0.3236], ["Ti", "1a", 0, 0, 0.5742], ["Ti", "1b", 0.5, 0.5, 0.744], ["N", "1a", 0, 0, 0.3398], ["N", "1b", 0.5, 0.5, 0.979], ["N", "2c", 0.5, 0, 0.6577]], "relaxed_in": "r²SCAN", "starting_structure": "a calculated one from the Open Quantum Materials Database"}, "ground_state": {"method": "r²SCAN", "program": "dft", "energy_above_hull_meV_per_atom": 49, "magnetic_order": "none"}, "notes_on_the_results": {"notes": ["The Born charges, as means over directions and each element's atoms, are 2.86 for Ba, 2.60 for Ca, 4.33 for Ti and −3.53 for N. A line's dipole needn't follow from the mean Born charges, since their principal values run from 2.85 to 4.90 for Ti and from −5.28 to −1.62 for N.", "In this method a strain lowers the structure's energy, so it is mechanically unstable, and these values are for it undistorted.", "The remaining notes are on the crystal's structure and ground state.", "At its size, the gap in r²SCAN is typically 20 to 40% too narrow, by our tests, and can be under half the real one."]}, "run_times": {"this_property": ["r²SCAN DFPT Γ-point phonons, permittivity and Born charges with their ground state (8 atoms, 192 k-points, further k-points of its own for the field's response): 41 s on 16 vCPUs (Intel Xeon).", "r²SCAN DFPT Γ-point phonons with their ground state (8 atoms, 810 k-points): 81 s on 16 vCPUs (Intel Xeon).", "Together these used 33 vCPU-minutes."]}}